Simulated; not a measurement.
{"formula": "Na2RhO2F", "space_group": "P-3m1", "property": "band gap", "method": {"name": "HSE06, without phonons or spin–orbit coupling, but for the values that name the coupling", "program": "dft", "known_error": "In our tests on 13 compounds of Ru, Rh or Os without moments, to which it gave under 2.3 eV, HSE06's gap was always wider than the measured one, by 0.35 eV on average."}, "notes": ["If this gap lies between the filled and the empty d levels of Rh, excitations within that shell can absorb light far below it.", "HSE06's band edges were sought on its k-mesh, at points where the ground state's bands lie at or near their edges, and where its own levels pointed to a narrower gap. So a place that symmetry doesn't fix is usually taken from those bands, and is only rough.", "Coordinates of k are in the reciprocal axes of the conventional cell."], "structure": {"cell": {"a": 3.137, "c": 15.595}, "sites": [["Na", "1a", 0, 0, 0], ["Na", "1b", 0, 0, 0.5], ["Na", "2d", "1/3", "2/3", 0.1745], ["Rh", "2d", "1/3", "2/3", 0.6627], ["O", "2c", 0, 0, 0.2722], ["O", "2d", "1/3", "2/3", 0.4023], ["F", "2d", "1/3", "2/3", 0.9128]], "relaxed_in": "r²SCAN", "starting_structure": "a calculated one, made by putting other elements into a structure from the Materials Project or the Crystallography Open Database and relaxing it with the learned potential PET-OMat"}, "values": {"band_gap_eV": 3.34, "gap_type": "indirect", "valence_top_at": "near k = (0.12, 0.01, 0.11)", "conduction_bottom_at": "near k = (0, 0.29, 0.22)", "least_direct_gap_eV": 3.49, "least_direct_gap_at": "near k = (0, 0.25, 0.3)", "band_gap_with_spin_orbit_eV": 3.34}, "ground_state": {"method": "r²SCAN", "program": "dft", "energy_above_hull_meV_per_atom": 4, "band_gap_eV": 1.82, "magnetic_order": "none"}, "notes_on_the_results": {"notes": ["Spin–orbit coupling doesn't change the gap in r²SCAN on this structure, and so is taken not to change HSE06's.", "The remaining notes are on the crystal's structure and ground state.", "The crystal's relaxation began in space group C2/m with 12 atoms in the primitive cell, and ended within 0.03 Å of the higher symmetry of space group P-3m1."]}, "run_times": {"this_property": ["HSE06 single point with band energies (12 atoms, 60 k-points, bands at 11 k-points): 49 s on 16 vCPUs (Intel Xeon).", "r²SCAN+SOC single point with band energies (12 atoms, 60 k-points, with a search for the band edges over many further k-points): 33 s on 16 vCPUs (Intel Xeon).", "Together these used 22 vCPU-minutes.", "Of these, the runs added for a study of the band edges with spin–orbit coupling (methods run: r²SCAN+SOC) used 8.8 vCPU-minutes.", "A calculation may also rest on runs that weren't added for it."]}}